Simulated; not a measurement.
{"material": "amorphous P₁₁Ge₆Te₈₃", "family": "selector and phase-change alloys", "design": {"base": "Te", "second": "Ge", "second_percent": 6, "third": "P", "third_percent": 11, "fourth": null, "fourth_percent": 0}, "nominal_atomic_percent": {"Ge": 6.0, "P": 11.0, "Te": 83.0}, "method": "A learned potential (a NEP) cooled 6 melts of about 100 atoms (starting temperature 1200 K) at 0.7 K/ps, under 0.3 GPa, and another, PET-MAD, annealed them. r²SCAN+rVV10 then relaxed each glass's atoms and volume at 0 K. The melts were cooled under a load, which was chosen to bring six trial glasses near their measured densities. So fast a quench leaves more disorder than a real glass has, and the composition may really crystallise or unmix. VASP then calculated the cells in r²SCAN+rVV10 at one k-point, without spin. A cell counts as relaxed if no force is over 0.15 eV/Å. A learned potential proposes how the ions follow a strain or a field, and directions in which it slides are pinned. That can leave one cell's modulus a fifth too high. The moduli are Voigt's averages, an upper bound. Neighbours are counted within 0.4 Å of the sum of their covalent radii but not across four-membered rings, and their means are over the atoms. The mean bond length averages each kind of bond's median. The formation energy is from the elements' crystals and molecules, whose runs had their own cutoff and k-meshes, with no correction. The electrons' responses are plain r²SCAN's. The spectrum is of independent electrons on a finer mesh, with the empty bands raised by HSE06's shift. Tauc's line is fitted where α is 100,000 to 400,000 per cm. The index is at 1550 nm, from that spectrum alone. The index leaves out the defects' absorption, below the Tauc gap or under 0.25 eV in r²SCAN. A nearly gapless cell's index can be a fifth from the others'.", "check_against_measurements": {"summary": "Against measurements on chalcogenide films and glasses, this method's mean error, and its root-mean-square error in a change, were: density 3% low and 4% (32 cases, and 1 with no value); Young's modulus 14% low and 20% (32 cases); index 7% high and 11% (18 cases); dielectric constant κ 4% high and 24% (8 cases, and 2 with no value); Tauc gap 22% low and 29% (27 cases). Over amorphous materials of all sorts, they were 1% high and 2% for 50 bond lengths, and 1% high and 13% for 53 coordination numbers. Between like materials the Tauc gap did no better than predicting no change. There were too few cases to judge dielectric constant κ. No formation energy or thermal conductivity was compared.", "properties": {"density": {"bar": "met", "least_change_taken_as_resolved": "10%"}, "Young's modulus": {"bar": "missed, with an error in a change of 20%, against a bar of 13% and 44% for predicting no change", "least_change_taken_as_resolved": "22%"}, "refractive index": {"bar": "missed, with an error in a change of 11%, against a bar of 3.5% and 22% for predicting no change", "least_change_taken_as_resolved": "13%"}, "mean bond length": {"bar": "missed, with an error in a change of 2.7% among films, against a bar of 2% and 22% for predicting no change", "least_change_taken_as_resolved": "4%"}, "mean coordination number": {"bar": "missed, with an error in a change of 13% (15% among films), against a bar of 10% and 69% for predicting no change", "least_change_taken_as_resolved": "17%"}}, "failed": {"Tauc gap, between like materials": "an error in a change of 29%, against a bar of 9% and 24% for predicting no change"}}, "remarks": ["Tauc's line is fitted to the cells' mean r²SCAN spectrum of independent electrons, raised by that much, where α is 100,000 to 400,000 cm⁻¹."], "density_g_per_cm3": {"mean": 5.459, "standard_error": 0.017, "cells": 6}, "youngs_modulus_gpa": {"mean": 20.563, "standard_error": 0.33, "cells": 6}, "refractive_index": {"mean": 4.929, "standard_error": 0.118, "cells": 4}, "tauc_gap_ev": {"mean": 0.47, "standard_error": 0.036, "cells": 4}, "mean_coordination": {"mean": 2.396, "standard_error": 0.024, "cells": 6}, "mean_bond_length_angstrom": {"mean": 2.724, "standard_error": 0.006, "cells": 6}, "formation_energy_ev_per_atom": {"mean": 0.126, "standard_error": 0.002, "cells": 6}, "reuss_lower_bound_on_youngs_modulus_gpa": 19.017, "neighbours": {"Ge": {"Ge": {"number": 0.056, "median_distance_angstrom": 2.478}, "P": {"number": 0.139, "median_distance_angstrom": 2.374}, "Te": {"number": 3.528, "median_distance_angstrom": 2.65}}, "P": {"Ge": {"number": 0.076, "median_distance_angstrom": 2.374}, "P": {"number": 1.879, "median_distance_angstrom": 2.229}, "Te": {"number": 1.091, "median_distance_angstrom": 2.531}}, "Te": {"Ge": {"number": 0.255, "median_distance_angstrom": 2.65}, "P": {"number": 0.144, "median_distance_angstrom": 2.531}, "Te": {"number": 1.816, "median_distance_angstrom": 2.847}}}, "spectrum": {"note": "Near and below the gap it includes the defect states that so fast a quench leaves.", "photon_energy_ev": [0.5, 1.0, 1.5, 2.0, 2.5, 3.0, 3.5], "epsilon_2": [19.506, 11.887, 19.34, 21.161, 19.918, 16.065, 12.046]}, "notes_on_the_results": {"remarks": ["Cell 1 gave no response to a field. Its gap in r²SCAN is under 0.25 eV, which is too narrow for a finite field.", "Cell 2 gave no response to a field. Its gap in r²SCAN is under 0.25 eV, which is too narrow for a finite field.", "Cell 3 gave no response to a field. Its gap in r²SCAN is under 0.25 eV, which is too narrow for a finite field.", "Cell 4 gave no response to a field. Its gap in r²SCAN is under 0.25 eV, which is too narrow for a finite field.", "HSE06's highest filled and lowest empty levels at Γ, which may be a defect's, lie 0.36, 0.36, 0.39, 0.28 eV apart in the cells. It puts the six levels on each side of the gap 0.25 eV further apart, on average, than r²SCAN does.", "The cells' own indices are 5.116, 5.079, 4.934, 4.582, and those cells' mean density is 5.474 g/cm³.", "These cells' mean spectrum absorbs at the index's wavelength (α is about 70,000 cm⁻¹), so that figure is the real part."]}, "run_times": ["melt and quench on a learned NEP in LAMMPS, and an anneal on PET-MAD-S 1.6, 6 runs (97 to 104 atoms): 768 to 902 s each on 4 vCPUs (AMD EPYC).", "r²SCAN+rVV10 relaxation in VASP, 6 runs (97 to 104 atoms): 1,211 to 4,427 s each on 16 vCPUs (AMD EPYC, Intel Xeon).", "a step, with no result, 4 runs: 92 to 190 s each on 16 vCPUs (AMD EPYC, Intel Xeon).", "r²SCAN+rVV10 elastic constants in VASP, 6 runs (97 to 104 atoms): 1,507 to 2,444 s each on 16 vCPUs (AMD EPYC, Intel Xeon).", "HSE06 levels in VASP, 4 runs (97 to 104 atoms): 173 to 297 s each on 16 vCPUs (AMD EPYC).", "r²SCAN optical spectrum in VASP, 4 runs (97 to 104 atoms): 536 to 1,038 s each on 16 vCPUs (AMD EPYC)."]}